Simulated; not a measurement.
{"film": "Ru", "face": "Ru(0001)", "precursor": "Ru(tmm)(CO)3", "co_reactants": ["O2", "NH3"], "abbreviations": {"tmm": "trimethylenemethane, C4H6"}, "about": "A calculated cycle of thermal atomic layer deposition (ALD), in growth on one face of the film itself, so it says nothing of nucleation on another material. Its values are calculated, and use a measurement only where they say so. The precursor and the process may never have been tried, and volatility wasn't calculated. * marks an adsorbed species, (g) a gas and (s) a solid. Formulas show which atoms are joined, and no multiple bonds.", "caveat": "In rev-vdW-DF2's tests of this slab with Cl, CO and an adatom, a finer k-mesh than the energies' moved an energy of adsorption by up to 0.01 eV (0.5%), a wider cell (where the site was the same) by 0.01 eV (0.6%), and more held layers by 0.07 eV (3.3%), where the percentages are of those energies' mean size.", "series": ["Thermal ALD on Ru(0001) with O2 and then NH3, in which the metal's precursor changes", "Thermal ALD on Ru(0001) from Ru(tmm)(CO)3, in which the co-reactant changes", "Thermal ALD from Ru(tmm)(CO)3 and O2 and then NH3, in which the film or its face changes"], "conditions": "Ru(tmm)(CO)3 at 10 Pa for 2 s, then O2 at 100 Pa for 10 s, then NH3 at 100 Pa for 10 s, each followed by 5 s in vacuum.", "method": {"slab": "The slab was cut from the crystal at rev-vdW-DF2's lattice (a = 2.711, c = 4.276 Å), and is 6.4 Å thick, with its lowest 50% of atoms held.", "dft": "Plane-wave PAW DFT in our DFT code. Each adsorbed fragment and each step was calculated alone on a slab about 11 to 14 Å wide. Learned potentials proposed poses and paths, and rev-vdW-DF2 gave the structures and the adsorbates' harmonic vibrations. r²SCAN+rVV10, optB88-vdW and RPBE are single points on those. optB88-vdW is close kin to rev-vdW-DF2, so their agreement shows little. RPBE has no dispersion, and can leave a molecule unbound on those structures, which acts as a false barrier to its landing, so its kinetics means little for bulky precursors.", "network": "The steps were listed by rule: the loss of each ligand, the scissions of small fragments, chosen transfers of H and of ligands, and the ways to volatile products. A step outside that list may be faster. A metal complex or silane that any of our cycles doses is taken only in the pose in which it lands, even where a step makes it on the face. Some have a form that is lower by 0.2 to about 2 eV, so such a step can be far too slow. A larger ligand breaks down only by the one or two routes that a rough search with the learned potential PET-MAD found easiest, and takes H in one order. That choice matters: for one Ru precursor, adding other cycles' carbon fragments cut the growth 7 to 600 times, and the precursor's own deposition thousands of times.", "rates": "Harmonic transition-state theory, on the adsorbates' own modes less a saddle's lowest, with those under 50 cm⁻¹ raised to that, and ideal gases with their full entropy. There's no tunnelling, and equivalent paths count once. Diffusion and a molecule's landing in its adsorbed state are assumed to have no barrier. An atom joins or leaves a solid, with no barrier, as a bare adatom. On a flat face a lone one usually lies well above the solid, so the last ligand may leave more easily at a real step or island. A metal atom can also do so with one of the face's O, as at a kink, and in a further run with one halogen. Either can give etching, which may or may not be real. Where DFT's layers of a compound film's own elements, or of Al or Zn, gather into islands, atoms also pass straight between those and the solids, which can speed etching as well as growth, though a step's values are a lone adatom's. Other atoms first have to leave theirs.", "simulation": "Our own mean-field rate equations, with 15 sites a nm² and nothing fitted to measurements, ran from the clean face for up to 100 cycles. Residues can go on building up for thousands, so even a growth that isn't marked as still changing may later fall, or stop. By-products never return, one with a metal, Si or B but no C or H leaves no faster than its vapour pressure in that functional allows (where it isn't also a reactant, and the calculated solids and 100 Pa of O2 can make it up; RPBE's is often many powers of ten above the others', and can give false etching), and the face keeps its structure. In a cycle, residues stay on top and block the face, and a solid that their chemical potentials favour is only noted. The precursor was also run by itself, on the steps that all its cycles on this face share, and once more with its metal's carbides, nitrides, oxides and phosphides free to grow and one atomic layer of the film within reach. Any carbon of its own can also become graphite, with no barrier, in a third such run, and in no other. In those three its own O, and its N except on a nitride, are crowded as its other fragments are. No other solid has a surface of its own, so the model can miss the growth of an oxide that ends a real window. The cycles ended sooner only where they repeated exactly, or were very slow to integrate. Any others are marked as still changing if their deposit varied by over 5% plus 0.005 atoms a nm² in the last 30, unless they swing. A swing's mean can depend on the time steps. Bare foreign adatoms that are under 1e-20 a site name no solid, unless the face also holds islands of them, or bare carbon chains.", "crowding": "A fragment's binding weakens as in DFT's layers of it, or of one with the same two or more atoms other than H, and steeply beyond the densest, which a small cell can make too sharp for a large ligand. Any other, and NH3, is raised by the layer's spreading pressure times its van der Waals footprint, and if it's volatile by at most its binding. Any attraction in DFT's layers is left out, unless single atoms gather into islands. A gas with a calculated vapour pressure counts as volatile above 1e-4 Pa, a sharp switch that can itself start or stop the growth. Only this cycle's own layers lend their curves, so another cycle on this face may crowd the same fragment differently. A molecule that may lie on top of the layer takes almost no room, so one that evaporates slowly can pile up past a layer. A metal complex's saddle is raised as its reactants are, and any other by the mean of its two sides. There are no hydrogen bonds between unlike species, so NH3 and H2O are hindered too much. In 5678 of our rev-vdW-DF2 calculations of a fragment or a saddle in a layer of another, made after this rule was chosen, the mean rise was 0.52 eV, and 0.80 eV by this rule, whose mean error was 0.50 eV (77% of the rises' mean size). 40% of those layers were of O, CO, Cl or F, and 75% on pure metals. A full layer can jam, since a step's products need their whole size in it, which can give a false lack of growth. Growth can be very sensitive to those sizes: making one residue 7% smaller cut one cycle's a hundredfold, and giving fragments that differ only in H their own sizes, in place of one, moved some onsets by over 200 K, in several functionals alike. The model also assumes that H crowds only H, that bare metal atoms crowd only each other, that a co-reactant's own O, N, halogen, Si, B, Al or Zn species crowd only each other (but for O beside a halide or oxide precursor), and that all the rest crowd each other. In DFT's layers those groups do crowd each other. The assumption stands in for a real layer's defects and for reactions on top of it, so the groups' amounts can add up to more than a real face holds. One further run has a single group. Where a layer was calculated in two cells, and its lone fragment binds more strongly in the wider one than in the narrower, that gain is left out, as is any smaller repulsion."}, "checks_against_measurements": ["This model missed our pass mark against published processes (70% of each outcome right, and temperatures within 50 K, better than guessing their median and 75% in order). So did an earlier version, whose cases guided its changes. It ran at its own doses, on flat faces, and is fitted to no case, but wasn't built blind to any. Growth counted, self-limited or not, at any temperature that the paper tried, unless one foreign solid stayed favoured. The figures are rev-vdW-DF2's. Its new cases are too few for a pass. Of 6 processes that grew the metal, it grew it in 3, but all of those are just old cases with one more dose. In 6 that grew an oxide or a nitride, it grew no metal, but nothing else either. For 7 precursors, its temperatures of decomposition were a mean 219 K from the published ones (42% of the absolute temperature; +162 K with its sign), or 120 K (23%; +40 K) if their carbon can become graphite, against 85 K for guessing their median. Many of the published ones are only upper bounds, and one is disputed. On the old cases, which are no test of the changes, it grew the metal in 19 of the 24 that did (RPBE in 4, and rev-vdW-DF2 in 2 if every adsorbate crowds every other), and wrongly in 3 of the 11 that didn't. It was off by 78 K (16%; +58 K) in 18 lowest reported temperatures of growth, against 47 K for guessing, and by 267 K (50%; +255 K) in 8 of decomposition, or 126 K (24%; +37 K) with graphite, against 86 K. Temperatures outside 50 to 650 °C count as those ends, and without graphite 9 of the 15 precursors didn't decompose below 650 °C. Most of the processes that grew the metal burn the ligands of Ru, Rh or Ir, and none confirms the model's growth from a chloride, or of a silicide or an aluminide.", "Against the tabulated enthalpies of 26 whole reactions of 12 precursors (halides, carbonyls and RuO₄), for each molecule of precursor, the mean absolute error was 1.57 eV (47% of the mean size) in rev-vdW-DF2, 1.59 (47%) in r²SCAN+rVV10, 1.94 (57%) in optB88-vdW and 1.76 (52%) in RPBE. Every one was too far uphill in every method, so the methods' spread doesn't show this error. VASP repeated three of them in all but RPBE, and was a further 0.05 to 0.36 eV uphill (2% to 13% of the error). In rev-vdW-DF2, 93 differences between them of over 0.3 eV (5.1 on average) were 15% off, and 95% had the right sign. So rev-vdW-DF2 missed our pass mark (0.5 eV and 15%). For 3 that burn two precursors' ligands, the mean absolute error was 5.53 eV (8.9% of the mean size) in rev-vdW-DF2, 4.46 (7.1%) in r²SCAN+rVV10, 5.67 (9.1%) in optB88-vdW and 4.88 (7.8%) in RPBE. So rev-vdW-DF2 missed our pass mark (the same).", "Against 15 barriers of small molecules on Ru, Rh, Ir and NiAl, derived from measurements (three are those of functionals that match molecular beams, one of them RPBE), the mean absolute error was 0.41 eV (46% of the mean size) in rev-vdW-DF2, 0.50 (55%) in r²SCAN+rVV10, 0.35 (39%) in optB88-vdW and 0.16 (18%) in RPBE. On average rev-vdW-DF2 put the 7 from the gas 0.56 eV (77%) too low, the 5 splittings on the surface 0.29 eV (31%) too low and the 3 recombinations 0.28 eV (22%) too high. In rev-vdW-DF2, 29 differences between them of over 0.2 eV (0.87 on average) were 58% off, and 86% had the right sign. So rev-vdW-DF2 missed our pass mark (0.2 eV and 25%, with differences under 50% off and 85% right in sign). RPBE met it. Trends between faces are barely tested. No measured case had a halogen, a precursor or a large ligand, or was on Mo or a silicide.", "Against 9 binding energies of H, O and small molecules on Ru, Rh and Ir, derived from measurements, the mean absolute error was 0.33 eV (29% of the mean size) in rev-vdW-DF2, 0.49 (43%) in r²SCAN+rVV10, 0.33 (29%) in optB88-vdW and 0.29 (25%) in RPBE. In rev-vdW-DF2, all of them were too strong. RPBE's error is mostly that of NH₃ and two alkanes, which it binds too weakly or not at all. In rev-vdW-DF2, 7 differences between them of over 0.2 eV (0.61 on average) were 25% off, and 100% had the right sign. So rev-vdW-DF2 missed our pass mark (0.2 eV and 25%, with differences under 50% off and 85% right in sign). Trends between faces are barely tested. No measured case had a halogen, a precursor or a large ligand, or was on Mo or a compound."], "this_network": {"fragments": 86, "steps": {"with a saddle": 152, "with no saddle on their lowest proposed path": 3, "with an estimated top": 3}, "layers": 17}, "how_steps_are_given": "Each functional's list is the reaction energy and the barrier (electronic, in eV), and log10 of the rate constant per second at 200, 300 and 400 °C. All are for the bare face, and count from reactants that lie apart, so crowding changes them. A rate is the constant times each reactant's coverage, and a landing's is for one site at its dose's pressure. The bonds and the prefactor are rev-vdW-DF2's, and the prefactor goes with the electronic barrier at 300 °C. The lists of fastest steps rank only scissions, chosen transfers and desorption, and not additions or most other reverse steps, which may be faster.", "cycle": {"simulation": "rev-vdW-DF2's at 250 °C", "outcome": "self-limited growth", "its last cycle's balance for each Ru atom, to two figures, without traces but with side reactions, which an endless supply of gas can make huge": "Ru(tmm)(CO)3(g) + 4.7 O2(g) → Ru(s) + 5.5 CO2(g) + 1.5 CO(g) + 3 H2(g)", "route": "One closed route along that cycle's net flows, for one unit of Ru. Others run beside it, so its net reaction needn't be the balance. On balance this route takes up no NH3.", "net": {"reaction": "Ru(tmm)(CO)3(g) + 11/2 O2(g) → Ru(s) + 7 CO2(g) + 3 H2(g)", "electronic energy, and free energy at 200, 300 and 400 °C with each gas at 1 bar, in eV": {"rev-vdW-DF2": [-23.07, -25.12, -25.48, -25.84], "r²SCAN+rVV10": [-22.59, -24.65, -25.0, -25.37], "optB88-vdW": [-23.07, -25.13, -25.48, -25.84], "RPBE": [-22.64, -24.69, -25.05, -25.41]}, "agreement": "The functionals agree on the sign at 300 °C, where they differ by up to 0.48 eV, or 2% of its mean size.", "by_other_methods": {"about": "Enthalpy at 298 K, partly from measurement. The gases and the solid's free atoms are in each method, in Gaussians, with rev-vdW-DF2's vibrations. The atoms condense by their elements' measured enthalpies of sublimation (CRC Handbook, 2000), and a compound forms from its elements in rev-vdW-DF2. It has no spin–orbit coupling, whose lowering of a heavy atom would put deposition further downhill. No rate or simulation uses it. Against the tabulated enthalpies of 12 reductions of gaseous halides and oxides by H₂, the mean absolute error was 0.46 eV (20% of the mean size) in ωB97M-V, 0.55 (23%) in ωB97M(2) and 0.35 (15%) in CCSD(T). So ωB97M-V missed our pass mark (0.5 eV and 15%). On the 26 reactions by which the slabs' methods were checked, the mean absolute error was 0.72 eV (21% of the mean size) in ωB97M-V, 0.85 (25%) in ωB97M(2) and 0.32 (9.4%) in CCSD(T). On the 3 that burn ligands, the mean absolute error was 1.68 eV (2.7% of the mean size) in ωB97M-V, 1.68 (2.7%) in ωB97M(2) and 0.32 (2.1%) in CCSD(T) (on the 1 that gave a value). No scored case had Rh or Ir.", "enthalpy_at_25_°C_eV": {"CCSD(T)": -24.19, "ωB97M-V": -24.42, "ωB97M(2)": -23.72}}}, "doses": [{"dose": "Ru(tmm)(CO)3", "sum": "Ru(tmm)(CO)3(g) + 3 O* → Ru(s) + 3 CO2(g) + 4/3 CHCC* + 7/3 H2(g)", "steps": [{"step": "Ru(tmm)(CO)3(g) → Ru(tmm)(CO)3*", "rev-vdW-DF2": [-3.4, 0.0, 3.7, 3.7, 3.6], "r²SCAN+rVV10": [-4.0, 0.0, 3.7, 3.7, 3.6], "optB88-vdW": [-3.22, 0.0, 3.7, 3.7, 3.6], "RPBE": [-1.07, 0.0, 3.7, 3.7, 3.6]}, {"step": "Ru(tmm)(CO)3* → Ru(CH2C(CH)CH2)(CO)3* + H*", "rev-vdW-DF2": [-0.92, 0.36, 10.1, 10.5, 10.9], "r²SCAN+rVV10": [-1.0, 0.38, 9.9, 10.4, 10.8], "optB88-vdW": [-0.76, 0.49, 8.8, 9.5, 10.0], "RPBE": [-0.58, 0.59, 7.6, 8.5, 9.2], "bonds_at_the_saddle": "C–H 1.55 Å", "log10_prefactor": 13.7}, {"step": "Ru(CH2C(CH)CH2)(CO)3* → Ru(CO)3* + CH2C(CH)CH2*", "note": "Its top isn't a converged saddle, but is held where a learned potential's was.", "rev-vdW-DF2": [-0.03, 0.51, 7.8, 8.9, 9.6], "r²SCAN+rVV10": [-0.03, 0.59, 7.0, 8.2, 9.0], "optB88-vdW": [-0.05, 0.41, 8.9, 9.8, 10.4], "RPBE": [-0.11, 0.17, 11.4, 11.8, 12.1], "log10_prefactor": 13.4}, {"step": "Ru(CO)3* → Ru(CO)2* + CO*", "note": "Its top isn't a converged saddle, but is held where a learned potential's was.", "rev-vdW-DF2": [-0.11, 0.21, 11.0, 11.3, 11.6], "r²SCAN+rVV10": [-0.18, 0.24, 10.7, 11.1, 11.4], "optB88-vdW": [-0.08, 0.23, 10.8, 11.2, 11.5], "RPBE": [-0.05, 0.26, 10.4, 10.9, 11.2], "log10_prefactor": 13.2}, {"step": "CH2C(CH)CH2* → CH2C(C)CH2* + H*", "rev-vdW-DF2": [-0.33, 0.27, 11.1, 11.5, 11.8], "r²SCAN+rVV10": [-0.38, 0.26, 11.2, 11.6, 11.8], "optB88-vdW": [-0.29, 0.3, 10.7, 11.2, 11.5], "RPBE": [-0.29, 0.3, 10.7, 11.2, 11.5], "bonds_at_the_saddle": "C–H 1.59 Å", "log10_prefactor": 13.8}, {"step": "CH2C(C)CH2* → CH2C(C)CH* + H*", "rev-vdW-DF2": [0.1, 0.64, 7.6, 8.6, 9.3], "r²SCAN+rVV10": [0.06, 0.63, 7.7, 8.7, 9.4], "optB88-vdW": [0.21, 0.74, 6.5, 7.7, 8.5], "RPBE": [0.19, 0.72, 6.8, 7.9, 8.7], "bonds_at_the_saddle": "C–H 1.65 Å", "log10_prefactor": 14.2}, {"step": "CH2C(C)CH* → CH2CC* + CH*", "rev-vdW-DF2": [-0.5, 0.8, 5.6, 7.0, 8.0], "r²SCAN+rVV10": [-0.6, 0.85, 5.0, 6.5, 7.6], "optB88-vdW": [-0.48, 0.77, 5.9, 7.2, 8.2], "RPBE": [-0.49, 0.66, 7.0, 8.2, 9.0], "bonds_at_the_saddle": "C–C 1.87 Å", "log10_prefactor": 14.0}, {"step": "Ru(CO)2* → Ru(CO)* + CO*", "rev-vdW-DF2": [0.18, 0.41, 9.1, 9.9, 10.5], "r²SCAN+rVV10": [0.25, 0.51, 8.0, 9.0, 9.7], "optB88-vdW": [0.07, 0.33, 10.0, 10.6, 11.1], "RPBE": [-0.23, 0.13, 12.1, 12.4, 12.6], "bonds_at_the_saddle": "Ru–O 3.27 Å", "log10_prefactor": 13.5}, {"step": "CH2CC* → CHCC* + H*", "rev-vdW-DF2": [-0.01, 0.69, 6.7, 7.8, 8.6], "r²SCAN+rVV10": [-0.09, 0.67, 7.0, 8.0, 8.8], "optB88-vdW": [0.07, 0.77, 5.9, 7.1, 8.0], "RPBE": [0.12, 0.8, 5.5, 6.8, 7.8], "bonds_at_the_saddle": "C–H 1.55 Å", "log10_prefactor": 13.9}, {"step": "Ru(CO)* → Ru* + CO*", "rev-vdW-DF2": [-0.19, 0.27, 10.0, 10.5, 10.9], "r²SCAN+rVV10": [-0.21, 0.27, 9.9, 10.5, 10.8], "optB88-vdW": [-0.22, 0.26, 10.1, 10.5, 10.9], "RPBE": [-0.22, 0.31, 9.6, 10.2, 10.6], "bonds_at_the_saddle": "Ru–C 2.84 Å", "log10_prefactor": 12.9}, {"step": "CO* + O* → CO2*", "times": "3", "rev-vdW-DF2": [1.39, 1.67, -4.9, -1.8, 0.4], "r²SCAN+rVV10": [1.45, 1.85, -6.7, -3.3, -0.9], "optB88-vdW": [1.46, 1.68, -5.0, -1.9, 0.3], "RPBE": [1.5, 1.68, -4.9, -1.8, 0.3], "bonds_at_the_saddle": "O–C 1.69 Å", "log10_prefactor": 12.9}, {"step": "CO2* → CO2(g)", "times": "3", "rev-vdW-DF2": [0.5, 0.5, 10.9, 11.8, 12.4], "r²SCAN+rVV10": [0.74, 0.74, 8.3, 9.7, 10.6], "optB88-vdW": [0.45, 0.45, 11.4, 12.2, 12.8], "RPBE": [-0.37, 0.0, 13.0, 13.1, 13.1], "log10_prefactor": 16.2}, {"step": "2 CH* → C2H2*", "times": "1/3", "rev-vdW-DF2": [0.42, 1.22, -0.2, 2.1, 3.7], "r²SCAN+rVV10": [0.53, 1.34, -1.6, 1.0, 2.7], "optB88-vdW": [0.45, 1.23, -0.4, 2.0, 3.6], "RPBE": [0.38, 1.17, 0.3, 2.5, 4.1], "bonds_at_the_saddle": "C–C 2.09 Å", "log10_prefactor": 12.8}, {"step": "C2H2* → CHC* + H*", "times": "1/3", "rev-vdW-DF2": [-0.07, 0.68, 7.3, 8.3, 9.1], "r²SCAN+rVV10": [-0.15, 0.65, 7.6, 8.6, 9.4], "optB88-vdW": [-0.02, 0.73, 6.7, 7.9, 8.8], "RPBE": [-0.01, 0.74, 6.6, 7.8, 8.7], "bonds_at_the_saddle": "C–H 1.59 Å", "log10_prefactor": 14.3}, {"step": "CHC* → C2* + H*", "times": "1/3", "rev-vdW-DF2": [0.48, 1.31, 0.7, 2.9, 4.5], "r²SCAN+rVV10": [0.42, 1.31, 0.7, 2.9, 4.5], "optB88-vdW": [0.52, 1.35, 0.3, 2.6, 4.2], "RPBE": [0.55, 1.37, 0.0, 2.4, 4.0], "bonds_at_the_saddle": "C–H 1.60 Å", "log10_prefactor": 14.4}, {"step": "C2* + CH* → CHCC*", "times": "1/3", "rev-vdW-DF2": [0.22, 1.22, -0.2, 2.1, 3.7], "r²SCAN+rVV10": [0.32, 1.34, -1.4, 1.1, 2.8], "optB88-vdW": [0.2, 1.21, 0.0, 2.2, 3.8], "RPBE": [0.18, 1.19, 0.1, 2.3, 3.9], "bonds_at_the_saddle": "C–C 2.40 Å", "log10_prefactor": 12.8}, {"step": "2 H* → H2*, with no saddle by assumption", "times": "7/3", "note": "Many starts of H2* fell apart as they relaxed on the learned potential PET-MAD, so the simulation lets it split and rejoin with no saddle, beside any path that has one. DFT didn't test that.", "reaction_energy_eV": {"rev-vdW-DF2": 0.71, "r²SCAN+rVV10": 0.77, "optB88-vdW": 0.67, "RPBE": 0.66}}, {"step": "H2* → H2(g)", "times": "7/3", "rev-vdW-DF2": [0.52, 0.52, 9.1, 9.9, 10.5], "r²SCAN+rVV10": [0.69, 0.69, 7.3, 8.5, 9.3], "optB88-vdW": [0.44, 0.44, 9.9, 10.6, 11.1], "RPBE": [0.28, 0.28, 11.6, 12.0, 12.3], "log10_prefactor": 14.5}, {"step": "Ru* → Ru(s)", "reaction_energy_eV": {"rev-vdW-DF2": -1.34, "r²SCAN+rVV10": -1.37, "optB88-vdW": -1.26, "RPBE": -1.24}}]}, {"dose": "O2", "sum": "4/3 CHCC* + 11/2 O2(g) → 4 CO2(g) + 2/3 H2(g) + 3 O*", "steps": [{"step": "CHCC* → C2* + CH*", "times": "4/3", "rev-vdW-DF2": [-0.22, 1.0, 2.4, 4.2, 5.4], "r²SCAN+rVV10": [-0.32, 1.02, 2.2, 4.0, 5.3], "optB88-vdW": [-0.2, 1.01, 2.3, 4.1, 5.4], "RPBE": [-0.18, 1.01, 2.3, 4.1, 5.4], "bonds_at_the_saddle": "C–C 2.40 Å", "log10_prefactor": 13.0}, {"step": "O2(g) → O2*", "times": "11/2", "rev-vdW-DF2": [-1.0, 0.0, 5.2, 5.1, 5.1], "r²SCAN+rVV10": [-0.82, 0.0, 5.2, 5.1, 5.1], "optB88-vdW": [-1.02, 0.0, 5.2, 5.1, 5.1], "RPBE": [-0.36, 0.0, 5.2, 5.0, 4.7]}, {"step": "O2* → 2 O*, with no saddle by assumption", "times": "11/2", "note": "Many starts of O2* fell apart as they relaxed on the learned potential PET-MAD, so the simulation lets it split and rejoin with no saddle, beside any path that has one. DFT didn't test that.", "reaction_energy_eV": {"rev-vdW-DF2": -5.12, "r²SCAN+rVV10": -5.59, "optB88-vdW": -5.11, "RPBE": -4.73}}, {"step": "C2* + O* → CCO*", "times": "4/3", "rev-vdW-DF2": [0.15, 2.1, -9.1, -5.2, -2.5], "r²SCAN+rVV10": [0.38, 2.34, -11.6, -7.3, -4.2], "optB88-vdW": [0.06, 2.11, -9.2, -5.3, -2.5], "RPBE": [-0.3, 2.02, -8.3, -4.5, -1.9], "bonds_at_the_saddle": "C–O 1.78 Å", "log10_prefactor": 13.3}, {"step": "CCO* → CO* + C*", "times": "4/3", "rev-vdW-DF2": [-0.63, 0.38, 9.0, 9.6, 10.0], "r²SCAN+rVV10": [-0.81, 0.31, 9.7, 10.2, 10.6], "optB88-vdW": [-0.62, 0.43, 8.4, 9.2, 9.7], "RPBE": [-0.59, 0.44, 8.4, 9.1, 9.6], "bonds_at_the_saddle": "C–C 1.76 Å", "log10_prefactor": 13.0}, {"step": "CH* → C* + H*", "times": "4/3", "rev-vdW-DF2": [0.05, 0.84, 5.2, 6.6, 7.6], "r²SCAN+rVV10": [-0.04, 0.82, 5.4, 6.8, 7.8], "optB88-vdW": [0.11, 0.9, 4.6, 6.1, 7.2], "RPBE": [0.12, 0.9, 4.7, 6.2, 7.2], "bonds_at_the_saddle": "C–H 1.62 Å", "log10_prefactor": 14.1}, {"step": "C* + O* → CO*", "times": "8/3", "rev-vdW-DF2": [0.25, 2.28, -10.4, -6.1, -3.2], "r²SCAN+rVV10": [0.44, 2.51, -12.7, -8.1, -4.8], "optB88-vdW": [0.18, 2.3, -10.6, -6.3, -3.3], "RPBE": [-0.21, 2.21, -9.6, -5.5, -2.6], "bonds_at_the_saddle": "C–O 1.77 Å", "log10_prefactor": 13.9}, {"step": "CO* + O* → CO2*", "times": "4", "values": "as above"}, {"step": "CO2* → CO2(g)", "times": "4", "values": "as above"}, {"step": "2 H* → H2*, with no saddle by assumption", "times": "2/3", "values": "as above"}, {"step": "H2* → H2(g)", "times": "2/3", "values": "as above"}]}]}, "competing_reactions": {"fastest_steps_of_each_reactant_and_ligand": {"Ru(tmm)(CO)3*": [{"step": "Ru(tmm)(CO)3* → Ru(CH2C(CH)CH2)(CO)3* + H*", "values": "as above"}, {"step": "Ru(tmm)(CO)3* → Ru(tmm)(CO)2* + CO*", "rev-vdW-DF2": [-0.79, 0.26, 9.1, 9.7, 10.1], "r²SCAN+rVV10": [-0.8, 0.28, 8.9, 9.4, 9.9], "optB88-vdW": [-0.86, 0.24, 9.4, 9.9, 10.2], "RPBE": [-0.97, 0.3, 8.7, 9.3, 9.8], "bonds_at_the_saddle": "Ru–C 2.22 Å", "log10_prefactor": 11.9}, {"step": "Ru(tmm)(CO)3* → Ru(CO)3* + tmm*", "note": "Its top is the highest of several saddles.", "rev-vdW-DF2": [-1.14, 0.41, 8.4, 9.1, 9.6], "r²SCAN+rVV10": [-1.18, 0.39, 8.6, 9.3, 9.7], "optB88-vdW": [-1.15, 0.49, 7.6, 8.4, 9.0], "RPBE": [-1.01, 0.68, 5.6, 6.8, 7.6], "bonds_at_the_saddle": "Ru–C 2.17 Å", "log10_prefactor": 12.7}, {"step": "Ru(tmm)(CO)3* → Ru(tmm)(CO)3(g)", "rev-vdW-DF2": [3.4, 3.4, -18.3, -12.0, -7.5], "r²SCAN+rVV10": [4.0, 4.0, -24.7, -17.2, -12.0], "optB88-vdW": [3.22, 3.22, -16.4, -10.3, -6.1], "RPBE": [1.07, 1.07, 6.5, 8.5, 9.9], "log10_prefactor": 17.9}], "O2*": [{"step": "O2* → 2 O*", "note": "Its lowest proposed path had no saddle. Any further barrier is the height of a pose on that path over the lowest one.", "rev-vdW-DF2": [-5.12, 0.0, 13.0, 13.1, 13.1], "r²SCAN+rVV10": [-5.59, 0.0, 13.0, 13.1, 13.1], "optB88-vdW": [-5.11, 0.0, 13.0, 13.1, 13.1], "RPBE": [-4.73, 0.0, 13.0, 13.1, 13.1], "log10_prefactor": 13.1}, {"step": "O2* → O2(g)", "rev-vdW-DF2": [1.0, 1.0, 5.8, 7.5, 8.7], "r²SCAN+rVV10": [0.82, 0.82, 7.7, 9.1, 10.1], "optB88-vdW": [1.02, 1.02, 5.5, 7.3, 8.5], "RPBE": [0.36, 0.36, 12.6, 13.1, 13.1], "log10_prefactor": 16.3}], "NH3*": [{"step": "NH3* → NH3(g)", "rev-vdW-DF2": [1.19, 1.19, 3.7, 5.6, 7.0], "r²SCAN+rVV10": [1.3, 1.3, 2.4, 4.6, 6.1], "optB88-vdW": [1.17, 1.17, 3.9, 5.8, 7.2], "RPBE": [0.64, 0.64, 9.5, 10.4, 11.1], "log10_prefactor": 16.1}, {"step": "NH3* + O* → NH2* + OH*", "rev-vdW-DF2": [0.55, 1.15, 1.0, 3.0, 4.4], "r²SCAN+rVV10": [0.57, 1.22, 0.3, 2.4, 3.9], "optB88-vdW": [0.58, 1.14, 1.1, 3.1, 4.5], "RPBE": [0.66, 1.13, 1.2, 3.2, 4.6], "bonds_at_the_saddle": "N–H 2.07 Å, H–O 0.99 Å", "log10_prefactor": 13.1}, {"step": "NH3* → NH2* + H*", "rev-vdW-DF2": [-0.18, 1.21, 1.0, 3.0, 4.4], "r²SCAN+rVV10": [-0.24, 1.24, 0.7, 2.8, 4.2], "optB88-vdW": [-0.12, 1.27, 0.4, 2.5, 3.9], "RPBE": [-0.01, 1.36, -0.6, 1.7, 3.2], "bonds_at_the_saddle": "N–H 1.42 Å", "log10_prefactor": 13.7}], "tmm*": [{"step": "tmm* → CH2C(CH)CH2* + H*", "rev-vdW-DF2": [0.2, 0.77, 6.4, 7.6, 8.4], "r²SCAN+rVV10": [0.14, 0.75, 6.6, 7.7, 8.5], "optB88-vdW": [0.34, 0.91, 5.0, 6.4, 7.4], "RPBE": [0.33, 0.88, 5.2, 6.6, 7.6], "bonds_at_the_saddle": "C–H 1.60 Å", "log10_prefactor": 14.4}, {"step": "tmm* + O* → CH2C(CH)CH2* + OH*", "rev-vdW-DF2": [0.93, 1.88, -5.0, -1.8, 0.5], "r²SCAN+rVV10": [0.95, 1.96, -5.8, -2.5, -0.1], "optB88-vdW": [1.04, 2.02, -6.5, -3.0, -0.6], "RPBE": [0.99, 1.97, -6.0, -2.6, -0.2], "bonds_at_the_saddle": "C–H 1.50 Å, H–O 1.24 Å", "log10_prefactor": 14.8}], "CO*": [{"step": "CO* → CO(g)", "rev-vdW-DF2": [2.03, 2.03, -5.3, -1.7, 0.8], "r²SCAN+rVV10": [2.22, 2.22, -7.3, -3.4, -0.6], "optB88-vdW": [1.99, 1.99, -4.8, -1.3, 1.1], "RPBE": [1.65, 1.65, -1.2, 1.7, 3.7], "log10_prefactor": 16.2}, {"step": "CO* → C* + O*", "rev-vdW-DF2": [-0.25, 2.03, -8.7, -5.1, -2.5], "r²SCAN+rVV10": [-0.44, 2.07, -9.1, -5.4, -2.8], "optB88-vdW": [-0.18, 2.13, -9.8, -5.9, -3.2], "RPBE": [0.21, 2.42, -12.9, -8.5, -5.4], "bonds_at_the_saddle": "C–O 1.77 Å", "log10_prefactor": 12.8}]}, "the_precursor_alone": {"about": "One dose and purge of the precursor on the clean face at 400 °C, in rev-vdW-DF2's simulation.", "gases_given_off_less_taken_up_per_nm2": {"CO(g)": 13, "H2(g)": 10, "Ru(tmm)(CO)3(g)": -4.3, "C2H2(g)": 2.2, "CH3CCH(g)": 0.023}, "left_on_each_nm2": {"C2*": 5.3, "CHC*": 0.43, "CH2CC*": 0.36, "CH*": 0.33, "C*": 0.052}, "one_of_its_routes": "Ru(tmm)(CO)3(g) → Ru(s) + C2H2(g) + 3 CO(g) + 2 H2(g) + C2*", "steps": [{"step": "Ru(tmm)(CO)3(g) → Ru(tmm)(CO)3*", "values": "as above"}, {"step": "Ru(tmm)(CO)3* → Ru(CH2C(CH)CH2)(CO)3* + H*", "values": "as above"}, {"step": "Ru(CH2C(CH)CH2)(CO)3* → Ru(CO)3* + CH2C(CH)CH2*", "values": "as above"}, {"step": "Ru(CO)3* → Ru(CO)2* + CO*", "values": "as above"}, {"step": "CH2C(CH)CH2* → CH2C(C)CH2* + H*", "values": "as above"}, {"step": "CH2C(C)CH2* → CH2C(C)CH* + H*", "values": "as above"}, {"step": "CH2C(C)CH* → CH2CC* + CH*", "values": "as above"}, {"step": "Ru(CO)2* → Ru(CO)* + CO*", "values": "as above"}, {"step": "CH2CC* → CH2C* + C*", "rev-vdW-DF2": [-0.57, 1.02, 2.2, 4.1, 5.4], "r²SCAN+rVV10": [-0.69, 1.01, 2.3, 4.1, 5.4], "optB88-vdW": [-0.57, 1.03, 2.1, 4.0, 5.3], "RPBE": [-0.53, 1.03, 2.1, 4.0, 5.3], "bonds_at_the_saddle": "C–C 2.02 Å", "log10_prefactor": 13.1}, {"step": "Ru(CO)* → Ru* + CO*", "values": "as above"}, {"step": "CH2C* → CHC* + H*", "rev-vdW-DF2": [-0.1, 0.81, 6.2, 7.5, 8.4], "r²SCAN+rVV10": [-0.18, 0.77, 6.6, 7.8, 8.7], "optB88-vdW": [0.03, 0.94, 4.8, 6.3, 7.4], "RPBE": [0.05, 0.93, 4.9, 6.4, 7.4], "bonds_at_the_saddle": "C–H 1.48 Å", "log10_prefactor": 14.6}, {"step": "CHC* → C2* + H*", "values": "as above"}, {"step": "CO* → CO(g)", "times": "3", "values": "as above"}, {"step": "C* + H* → CH*", "rev-vdW-DF2": [-0.05, 0.79, 4.9, 6.4, 7.5], "r²SCAN+rVV10": [0.04, 0.86, 4.2, 5.8, 7.0], "optB88-vdW": [-0.11, 0.79, 5.0, 6.4, 7.5], "RPBE": [-0.12, 0.78, 5.1, 6.6, 7.6], "bonds_at_the_saddle": "C–H 1.62 Å", "log10_prefactor": 13.4}, {"step": "2 CH* → C2H2*", "values": "as above"}, {"step": "C2H2* → C2H2(g)", "rev-vdW-DF2": [3.22, 3.22, -17.1, -11.2, -7.1], "r²SCAN+rVV10": [3.5, 3.5, -20.1, -13.7, -9.2], "optB88-vdW": [3.0, 3.0, -14.8, -9.3, -5.5], "RPBE": [2.42, 2.42, -8.7, -4.2, -1.1], "log10_prefactor": 17.1}, {"step": "2 H* → H2*, with no saddle by assumption", "times": "2", "values": "as above"}, {"step": "H2* → H2(g)", "times": "2", "values": "as above"}, {"step": "Ru* → Ru(s)", "values": "as above"}]}, "by_thermodynamics": {"about": "Each reactant's most favourable overall reaction by itself or with the film, whatever its rate, among the calculated solids and this network's gases, by rev-vdW-DF2's free energy at 300 °C.", "Ru(tmm)(CO)3": {"reaction": "Ru(tmm)(CO)3(g) → Ru(s) + 4 C(s) + 3/2 CO2(g) + 3/2 CH4(g)", "electronic energy, and free energy at 200, 300 and 400 °C with each gas at 1 bar, in eV": {"rev-vdW-DF2": [-3.36, -4.34, -4.53, -4.72], "r²SCAN+rVV10": [-3.42, -4.4, -4.59, -4.78], "optB88-vdW": [-3.28, -4.26, -4.45, -4.64], "RPBE": [-2.65, -3.63, -3.83, -4.01]}, "agreement": "The functionals agree on the sign at 300 °C, where they differ by up to 0.76 eV, or 17% of its mean size."}, "O2": {"reaction": "Ru(s) + O2(g) → RuO2(s)", "electronic energy, and free energy at 200, 300 and 400 °C with each gas at 1 bar, in eV": {"rev-vdW-DF2": [-3.52, -2.56, -2.37, -2.18], "r²SCAN+rVV10": [-3.73, -2.77, -2.58, -2.4], "optB88-vdW": [-3.79, -2.83, -2.64, -2.45], "RPBE": [-2.5, -1.54, -1.35, -1.16]}, "agreement": "The functionals agree on the sign at 300 °C, where they differ by up to 1.29 eV, or 58% of its mean size."}, "NH3": {"reaction": "NH3(g) → 3/2 H2(g) + 1/2 N2(g)", "electronic energy, and free energy at 200, 300 and 400 °C with each gas at 1 bar, in eV": {"rev-vdW-DF2": [0.84, -0.01, -0.12, -0.24], "r²SCAN+rVV10": [0.99, 0.14, 0.03, -0.09], "optB88-vdW": [0.77, -0.08, -0.19, -0.31], "RPBE": [0.8, -0.05, -0.16, -0.28]}, "agreement": "The functionals disagree on the sign at 300 °C, where they differ by up to 0.22 eV, or 176% of its mean size."}}, "decomposition_in_the_gas": {"method": "Single points in Gaussian bases in our DFT code, on PBE0-D3(BJ) structures, for the single steps that a search with the learned potential OrbMol-v2 found likeliest. Saddles have transition-state theory's rates, and bonds that break without one a ceiling, from rejoining at every collision. The rates are for 10 Pa of the vapour in 100 Pa of N2, and are forward ones alone, so less is lost where the products rejoin. Surfaces, chains and routes of several steps aren't counted, and can be far faster. Against 5 measured rates of silanes' and aluminium alkyls' eliminations at high pressure, the rates were off by a mean factor of 18.1 in ωB97M-V, 19.8 in PBE0-D3(BJ) and 86.0 in r²SCAN-D4. As free-energy barriers, in ωB97M-V, 8 differences between them of over 0.2 eV (0.68 on average) were 29% off, and 100% had the right sign. So ωB97M-V missed our pass mark (tenfold, with differences under 50% off and 85% right in sign). No transition metal's rate was checked, nor the slowing at low pressure. These rates aren't in the simulation.", "Ru(tmm)(CO)3": {"fastest_at_400_°C": "Ru(tmm)(CO)3 → Ru(tmm)(CO)2 + CO", "log10 of a ceiling on the calculated channels' forward rate per second at 200, 300 and 400 °C": {"ωB97M-V": [-0.9, 2.5, 4.6], "PBE0-D3(BJ)": [-3.2, 0.6, 3.2], "r²SCAN-D4": [-3.7, 0.2, 2.9], "ωB97M(2)": [-2.6, 1.1, 3.6], "CCSD(T)": [-1.5, 2.0, 4.3]}}, "O2": {"fastest_at_400_°C": "O2 → 2 O", "log10 of a ceiling on the calculated channels' forward rate per second at 200, 300 and 400 °C": {"ωB97M-V": [-48.3, -38.7, -32.0], "PBE0-D3(BJ)": [-49.1, -39.4, -32.5], "r²SCAN-D4": [-51.4, -41.2, -34.1], "ωB97M(2)": [-47.9, -38.4, -31.7], "CCSD(T)": [-45.8, -36.6, -30.2]}}, "NH3": {"fastest_at_400_°C": "NH3 → NH2 + H", "log10 of a ceiling on the calculated channels' forward rate per second at 200, 300 and 400 °C": {"ωB97M-V": [-38.2, -29.6, -23.6], "PBE0-D3(BJ)": [-36.8, -28.6, -22.7], "r²SCAN-D4": [-36.3, -28.1, -22.3], "ωB97M(2)": [-38.4, -29.8, -23.8], "CCSD(T)": [-37.9, -29.4, -23.5]}}}}, "simulated_growth": {"about": "Simulated every 25 °C. Growth is the metal's atoms a nm² in the last cycle, and counts from 0.15. It's unlimited, as in chemical vapour deposition, if it's over 30 or if a dose of the precursor by itself still deposits over a quarter as much after 200 to 1,900 s of it, on the shared steps, which lack any traps or routes that this cycle's add. That deposit may then still be changing, by tenfold or more. What one reactant deposits otherwise is named at about that share, and etching is a net loss of the metal. Such rates assume an endless supply of gas. Self-limited growth needn't be saturated, since the cycle may clear the residues that stop a reactant by itself. A window is where growth is self-limited, the metal's share of the deposit is within 9 at.% of the film's, the precursor doesn't go on depositing with its residues, and no foreign solid is named. One is named only if it's favoured at the end of every dose (in unlimited growth, of the precursor's), among the elements and the incomplete set of compounds, nearly all binary, that were calculated. The face also has to hold over one atom a nm² of each of its foreign elements, even if only in whole ligands, so a solid may be favoured within a window too. Of several, the one that gains most for each of its atoms is named, though another may be more stable. Where the cycles swing, and no solid passes that test in all of them, one that passes it in over half of them is named. All four functionals put every checked deposition from a halide, a carbonyl or RuO4 too far uphill, by about half of its enthalpy's mean size, so a lack of growth, or etching, may be false even where they agree.", "doubt": "The precursor's carbon has no sink in the model's main runs, so any that stays shuts the face, and limits the growth by assumption. A lack of deposition by the precursor alone, or a window's upper end, is therefore no sign that it's stable. In the other limit, if its carbon can also become graphite with no barrier, which may be too easy, the precursor alone first goes on depositing at 300 °C in rev-vdW-DF2. Only bare C atoms and chains become graphite, so any other fragments can jam the face, and delay that by over 100 K. RuO2 leaves as fast as its vapour pressure in the model allows at 500 °C in RPBE. That rate is an upper bound, and the pressure can be several powers of ten off, so any etching, onset or end of growth there is unsure. Whether rev-vdW-DF2 has a window rests on which adsorbates are assumed to crowd each other.", "rev-vdW-DF2": {"outcomes": {"50 to 75 °C": "no growth of Ru, with solid C favoured", "100 to 375 °C": "self-limited growth", "400 to 425 °C": "self-limited growth; the precursor by itself deposits more if its residues can form RuC (which is unstable to its elements at 300 °C, and so stands for an impure film)", "450 to 650 °C": "unlimited growth, with solid C favoured; the precursor by itself deposits more if its residues can form RuC (which is unstable to its elements at 300 °C, and so stands for an impure film)"}, "°C": [100, 150, 200, 250, 300, 350, 400], "Ru in a cycle": [2.5, 3.6, 3.8, 3.9, 4.0, 4.6, 5.4], "Ru from the precursor alone, with no sink for its carbon": [0, 0, 0, 0, 0.01, 0.12, 0.43], "the same if its residues can form solids": [0, 0, 0.0057, 0, 0.0053, 0.26, 1.4], "Ru from the precursor alone, if its residues can form solids, and its carbon graphite, with no barrier": [0.018, 0, 0, 0, 5.3, 5.5, 9.0], "C left in broken ligands by its first dose": [8.2, 15, 16, 15, 15, 14, 13], "at_75_°C_where_the_cycles_give_no_growth": {"left_on_each_nm2": {"O*": 16, "CHCC*": 2.0, "RuO(tmm)*": 1.5, "H*": 0.87}}}, "r²SCAN+rVV10": {"outcomes": {"50 to 125 °C": "no growth of Ru, with solid C favoured", "150 to 425 °C": "self-limited growth", "450 to 475 °C": "self-limited growth; the precursor by itself deposits more if its residues can form RuC (which is unstable to its elements at 300 °C, and so stands for an impure film)", "500 to 650 °C": "unlimited growth, with solid C favoured; the precursor by itself deposits more if its residues can form RuC (which is unstable to its elements at 300 °C, and so stands for an impure film)"}, "°C": [100, 150, 200, 250, 300, 350, 400], "Ru in a cycle": [0, 2.9, 3.7, 3.9, 4.0, 4.1, 5.0], "Ru from the precursor alone, with no sink for its carbon": [0.014, 0, 0, 0, 0, 0.042, 0.21], "the same if its residues can form solids": [0.014, 0, 0, 0, 0, 0.067, 0.51], "Ru from the precursor alone, if its residues can form solids, and its carbon graphite, with no barrier": [0.015, 0, 0, 0, 0.0056, 5.4, 6.0], "earlier_cycles_that_did_grow_where_the_last_doesn't,_if_ten_or_more": {"125 °C": 10}, "C left in broken ligands by its first dose": [7.9, 11, 16, 16, 15, 15, 14], "at_125_°C_where_the_cycles_give_no_growth": {"left_on_each_nm2": {"O*": 16, "RuO(tmm)*": 2.4, "H*": 1.6}}}, "optB88-vdW": {"outcomes": {"50 °C": "no growth of Ru, with solid C favoured", "75 °C": "no growth of Ru, with solid RuO2 favoured", "100 to 350 °C": "self-limited growth", "375 to 650 °C": "unlimited growth, with solid C favoured; the precursor by itself deposits more if its residues can form RuC (which is unstable to its elements at 300 °C, and so stands for an impure film)"}, "°C": [100, 150, 200, 250, 300, 350, 400], "Ru in a cycle": [2.6, 3.7, 3.8, 4.0, 4.0, 4.6, 5.3], "Ru from the precursor alone, with no sink for its carbon": [0, 0, 0, 0.0052, 0.024, 0.96, 3.9], "the same if its residues can form solids": [0, 0, 0.006, 0, 0.047, 1.1, 6.3], "Ru from the precursor alone, if its residues can form solids, and its carbon graphite, with no barrier": [0, 0, 0, 0, 5.2, 5.5, 10], "C left in broken ligands by its first dose": [8.3, 16, 15, 15, 15, 14, 12], "at_75_°C_where_the_cycles_give_no_growth": {"left_on_each_nm2": {"O*": 16, "RuO(tmm)*": 1.7, "CHCC*": 1.5}}}, "RPBE": {"outcomes": {"50 to 100 °C": "no growth of Ru, with solid C favoured", "125 °C": "no growth of Ru, with solid RuO2 favoured", "150 to 450 °C": "self-limited growth", "475 to 650 °C": "etching"}, "°C": [100, 150, 200, 250, 300, 350, 400], "Ru in a cycle": [0, 2.4, 2.2, 1.9, 1.5, 0.5, 0.92], "Ru from the precursor alone, with no sink for its carbon": [0, 0, 0, 0, 0, 0, 0], "Ru from the precursor alone, if its residues can form solids, and its carbon graphite, with no barrier": [0, 0, 5.4, 58, 910, 3600, 4700], "C left in broken ligands by its first dose": [5.5, 9.5, 9.1, 7.7, 5.0, 4.2, 4.2], "at_125_°C_where_the_cycles_give_no_growth": {"left_on_each_nm2": {"O*": 15, "RuO(tmm)*": 2.4}}}, "rev-vdW-DF2, if every adsorbate crowds every other": {"50 to 175 °C": "no growth of Ru, with solid RuO2 favoured", "200 to 250 °C": "no growth of Ru, with solid C favoured", "275 to 300 °C": "no growth of Ru, with solid RuO2 favoured", "325 to 350 °C": "no growth of Ru, with solid RuO2 favoured; the precursor by itself deposits more if its residues can form RuC (which is unstable to its elements at 300 °C, and so stands for an impure film)", "375 to 450 °C": "unlimited growth, with solid C favoured; the precursor by itself deposits more if its residues can form RuC (which is unstable to its elements at 300 °C, and so stands for an impure film)", "475 to 500 °C": "no growth of Ru, with solid RuO2 favoured; the precursor by itself deposits more if its residues can form RuC (which is unstable to its elements at 300 °C, and so stands for an impure film)", "525 °C": "no growth of Ru; the precursor by itself deposits more if its residues can form RuC (which is unstable to its elements at 300 °C, and so stands for an impure film)", "550 to 650 °C": "unlimited growth, with solid C favoured; the precursor by itself deposits more if its residues can form RuC (which is unstable to its elements at 300 °C, and so stands for an impure film)"}}, "one_simulated_cycle": {"about": "Cycle 3 of rev-vdW-DF2's simulation at 250 °C, on each nm². Only the largest amounts are given.", "doses": [{"dose": "Ru(tmm)(CO)3", "gases_given_off_less_taken_up": {"H2(g)": 9.1, "CO(g)": 6.1, "CO2(g)": 5.8, "Ru(tmm)(CO)3(g)": -3.9, "H2O(g)": 0.024}, "left_after_its_purge": {"O*": 9.9, "CHCC*": 5.2, "CH*": 0.11}}, {"dose": "O2", "gases_given_off_less_taken_up": {"O2(g)": -19, "CO2(g)": 16, "H2(g)": 2.6, "H2O(g)": 0.036}, "left_after_its_purge": {"O*": 16}}, {"dose": "NH3", "gases_given_off_less_taken_up": {}, "left_after_its_purge": {"O*": 16}}]}, "simulated_window_up_to_400_°C": {"rev-vdW-DF2": "100 to 375 °C", "r²SCAN+rVV10": "150 to 400 °C", "optB88-vdW": "100 to 350 °C", "RPBE": "150 to 400 °C", "agreement": "All have one, and share 150 to 350 °C.", "rev-vdW-DF2, if every adsorbate crowds every other": "none", "what the precursor's own deposition leaves of each window if its carbon can also become graphite with no barrier": {"rev-vdW-DF2": "100 to 275 °C", "r²SCAN+rVV10": "150 to 300 °C", "optB88-vdW": "100 to 275 °C", "RPBE": "150 to 175 °C"}, "caveat": "Within rev-vdW-DF2's window, a long dose of the precursor by itself favours solid C. It might go on decomposing on that solid, which the model can't show, so a real window may end far lower.", "solids_within_a_cycle": "At 250 °C rev-vdW-DF2 favours solid C after Ru(tmm)(CO)3, by 1.01 eV an atom; and RuO2 after O2, by 0.72 eV an atom; and RuO2 after NH3, by 0.48 eV an atom. The model keeps such atoms on top, for another dose to remove, so a real film may be less pure, or that solid.", "self-limited growth, without the window's other conditions": {"rev-vdW-DF2": "100 to 400 °C", "r²SCAN+rVV10": "150 to 400 °C", "optB88-vdW": "100 to 350 °C", "RPBE": "150 to 400 °C"}}}